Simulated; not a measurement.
{"formula": "ZrSi64", "space_group": "P-43m", "property": "electric field gradients and quadrupole couplings", "method": {"name": "r²SCAN", "program": "dft", "known_error": "In our tests on 74 crystals, none a known magnet or with a U, 83 quadrupole couplings lay typically 10% from the measured ones, but small ones can be far off, and in four salts with nearly degenerate d orbitals Fe's Mössbauer splittings were mostly 1.6 to 3 times too large."}, "notes": ["The gradients are for atoms at rest. Vzz is the tensor's principal value of largest size. A site's number counts its element's sites in the structure's order.", "The gradients are those of the magnetic state, whose order, uneven filling of the orbitals or slight distortion can give a site a gradient or an asymmetry that the structure's symmetry forbids. Where it makes a site's atoms differ, the largest is given.", "The remaining notes are on the crystal's structure and ground state.", "r²SCAN can give a metal moments that are too large, or that the real one lacks, and can choose the wrong order."], "values": {"sites": {"Zr": {"Vzz_1e21_V_per_m2": 0.0}, "Si1": {"Vzz_1e21_V_per_m2": -5.51, "asymmetry": 0.0, "Vzz_axis": "along ⟨111⟩ (along its bonds to Si and Zr)"}, "Si2": {"Vzz_1e21_V_per_m2": 1.66, "asymmetry": 0.0, "Vzz_axis": "along ⟨111⟩ (towards a neighbouring Si)"}, "Si3": {"Vzz_1e21_V_per_m2": -0.08, "asymmetry": 0.0, "Vzz_axis": "along ⟨111⟩ (towards a neighbouring Si)"}, "Si4": {"Vzz_1e21_V_per_m2": 0.03}, "Si5": {"Vzz_1e21_V_per_m2": 1.39, "asymmetry": 0.8, "Vzz_axis": "along ⟨110⟩"}, "Si6": {"Vzz_1e21_V_per_m2": 0.07, "asymmetry": 0.46, "Vzz_axis": "along ⟨110⟩"}, "Si7": {"Vzz_1e21_V_per_m2": -0.2, "asymmetry": 0.47, "Vzz_axis": "at 41° to its shortest bond (to Si)"}, "Si8": {"Vzz_1e21_V_per_m2": 0.19, "asymmetry": 0.38, "Vzz_axis": "at 15° to its shortest bond (to Si)"}, "Si9": {"Vzz_1e21_V_per_m2": 0.49, "asymmetry": 0.13, "Vzz_axis": "at 13° to its shortest bond (to Si)"}}}, "structure": {"cell": {"a": 10.927}, "sites": [["Zr", "1a", 0, 0, 0], ["Si", "4e", 0.1332, 0.1332, 0.1332], ["Si", "4e", 0.2553, 0.2553, 0.2553], ["Si", "4e", 0.6251, 0.6251, 0.6251], ["Si", "4e", 0.7498, 0.7498, 0.7498], ["Si", "6f", 0.2573, 0, 0], ["Si", "6g", 0.2502, 0.5, 0.5], ["Si", "12h", 0.2501, 0.5, 0], ["Si", "12i", 0.126, 0.126, 0.6239], ["Si", "12i", 0.3762, 0.3762, 0.1237]], "relaxed_in": "r²SCAN", "starting_structure": "a calculated one from the Open Quantum Materials Database"}, "ground_state": {"method": "r²SCAN", "program": "dft", "energy_above_hull_meV_per_atom": 64, "magnetic_order": "ferromagnetic"}, "notes_on_the_results": {"notes": ["At Si3, a coarser mesh of k-points changes the gradient by 7%.", "At Si4, a coarser mesh of k-points changes the gradient by 21%.", "At Si8, a coarser mesh of k-points changes the gradient by 6%.", "By Löwdin's projections, Si1's p orbital along the axis of Vzz holds 1.00 electrons, and the two across it 0.84 each on average; Si2's p orbital along the axis of Vzz holds 0.88 electrons, and the two across it 0.95 each on average; Si5's p orbital along the axis of Vzz holds 0.95 electrons, and the two across it 0.95 each on average. These counts move charge from anions to cations, so they compare only between sites with like neighbours, and to about 0.03 electron. In our tests an imbalance of under 0.2 electron followed the gradient poorly.", "At Si4 the asymmetry comes out as 0.00, with Vzz along ⟨111⟩ (towards a neighbouring Si). Only Vzz is given as a value, and it shows only that the gradient is near zero, since in a metal so small a one may be mostly the k-mesh's noise."]}, "run_times": {"this_property": ["r²SCAN single point with electric field gradients, 2 runs (65 atoms, spin-polarised): 99 s (54 k-points) and 2.7 min (5×5×5 k-mesh) on 16 vCPUs (AMD EPYC).", "r²SCAN single point (65 atoms, 256 k-points, spin-polarised): 4.8 min on 16 vCPUs (AMD EPYC).", "Together these used 2.4 vCPU-hours."]}}